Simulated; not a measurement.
{"formula": "HgAs2", "space_group": "C2/m", "property": "electric field gradients and quadrupole couplings", "method": {"name": "r²SCAN+rVV10", "program": "dft", "known_error": "These runs use's own PAW data, which differ from the ground state's."}, "notes": ["The gradients are for atoms at rest. Vzz is the tensor's principal value of largest size. A coupling is the size of eQVzz/h, for the isotope's tabulated quadrupole moment Q (Stone, IAEA, INDC(NDS)-0833, 2021).", "Spin–orbit coupling is left out, which can move the gradients at and beside Hg. In our tests it moved some heavy elements' by next to nothing, and Bi's in Bi₂Se₃ by over half.", "We haven't compared a gradient at Hg with measurement, so the known error doesn't cover it."], "caution": "Some of these results are doubtful; see the notes after them.", "structure": {"cell": {"a": 11.169, "b": 3.526, "c": 4.383, "beta": 112.46}, "sites": [["Hg", "2a", 0, 0, 0], ["As", "4i", 0.1919, 0, 0.8076]], "relaxed_in": "r²SCAN+rVV10", "starting_structure": "a calculated one from the Alexandria database"}, "values": {"sites": {"Hg": {"Vzz_1e21_V_per_m2": -68.8, "asymmetry": 0.25, "Vzz_axis": "towards a neighbouring As", "isotope": "201Hg", "quadrupole_coupling_size_MHz": 644, "highest_NQR_line_MHz": 325}, "As": {"Vzz_1e21_V_per_m2": -9.93, "asymmetry": 0.5, "isotope": "75As", "quadrupole_coupling_size_MHz": 74.7, "highest_NQR_line_MHz": 38.9}}}, "ground_state": {"method": "r²SCAN+rVV10", "program": "dft", "energy_above_hull_meV_per_atom": 55, "magnetic_order": "none"}, "notes_on_the_results": {"notes": ["At As, a coarser mesh of k-points may change the gradient by up to a quarter, or by 0.04 × 10²¹ V/m² where it is small.", "The remaining notes are on the crystal's structure and ground state.", "Another structure of this formula, one built by analogy with a form of CdAs₂, in space group I4_122, lies 17 meV per atom below the crystal."]}, "run_times": {"this_property": ["r²SCAN+rVV10 single point with electric field gradients (3 atoms, 15,000 k-points): 93 s on 16 vCPUs (Intel Xeon).", "r²SCAN+rVV10 single point with electric field gradients on a coarser k-mesh as a check (3 atoms, 5,184 k-points): 3.1 min on 4 vCPUs (Intel Xeon).", "Together these used 37 vCPU-minutes."]}}